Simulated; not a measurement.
{"formula": "NaLaMgH6", "space_group": "P3", "property": "orbital make-up of the electronic states", "method": {"name": "r²SCAN, with Löwdin's projections of the states", "program": "our DFT code", "known_error": "In our tests on 61 crystals, our DFT code and VASP agreed within 0.05 eV on a centre and 1 point on a share nine times in ten, but another choice of orbitals often changes a share by 10 to 60% of itself, and typically moves a centre by 0.1 eV, or by 0.3 for an early metal's d and 0.7 for a metal's p."}, "notes": ["Our DFT code projects the states on free atoms' orbitals, made orthogonal by Löwdin's method, and our own script averages over energy, so counts and shares are approximate.", "A shell's centre is the mean energy of the middle 80% of its filled states, over all its element's atoms, and its marks are the means around their 10% and 90% points. Its count includes its share of the bonds, so a formally empty shell has one too.", "Energies are from the valence-band top, and states are counted down to −12 eV, or −17 for La 5d. A shell may have gaps between its marks, so its centre is a mean and needn't be a level. Weight in a distant band can pull a mark far out, and the centre too.", "The shares of the highest filled and the lowest empty state are means over any states that are degenerate with them. Those within 0.3 eV can differ, since a flatter band nearby can outweigh that state.", "The rest of the states lies in shells that aren't named, such as most elements' outer s, or in no orbital, as between the atoms. Most metals' empty p shells aren't projected on, so their neighbours' counts and shares take in part of that weight.", "The d shell of La is wide enough to take in part of the neighbours' states, so its weight in the filled states can be too high.", "The f shell of La is empty in the free atom, so its count is mixed in from other states, and its weight in the filled states depends much on the projection.", "r²SCAN puts the empty f levels of La too low, so their share of the lowest empty states can be too high.", "The remaining notes are on the crystal's structure and ground state.", "The gap in r²SCAN is typically 20 to 30% too narrow, by our tests."], "values": {"filled_shells": {"La 5d": {"electrons_per_atom": 2.1, "centre_eV": -2.03, "lower_mark_eV": -3.5, "upper_mark_eV": -0.7}, "La 4f": {"electrons_per_atom": 0.2, "centre_eV": -0.97, "lower_mark_eV": -2.5, "upper_mark_eV": -0.2}, "H 1s": {"electrons_per_atom": 1.4, "centre_eV": -2.0, "lower_mark_eV": -4.0, "upper_mark_eV": -0.5}}, "shares_within_0.3_eV_of_the_valence_band_top_percent": {"H 1s": 81, "La 5d": 9, "La 4f": 7, "the rest": 4}, "shares_within_0.3_eV_of_the_conduction_band_bottom_percent": {"La 4f": 44, "La 5d": 31, "H 1s": 5, "the rest": 21}, "shares_of_the_highest_filled_state_percent": {"H 1s": 82, "La 4f": 9, "La 5d": 6, "the rest": 3}, "shares_of_the_lowest_empty_state_percent": {"La 4f": 47, "La 5d": 18, "H 1s": 5, "the rest": 29}}, "structure": {"cell": {"a": 5.387, "c": 3.968}, "sites": [["Na", "1a", 0, 0, 0], ["La", "1b", "1/3", "2/3", 0.4764], ["Mg", "1c", "2/3", "1/3", 0.7969], ["H", "3d", 0.0463, 0.4586, 0.975], ["H", "3d", 0.3339, 0.2243, 0.5032]], "relaxed_in": "r²SCAN", "starting_structure": "a calculated one, made by putting other elements into a structure from the Materials Project or the Crystallography Open Database and relaxing it with the learned potential PET-OMat"}, "ground_state": {"method": "r²SCAN", "program": "our DFT code", "energy_above_hull_meV_per_atom": 24, "magnetic_order": "none"}, "run_times": {"this_property": ["Our DFT code, r²SCAN single point with density of states (9 atoms, 252 k-points, 2,016-point k-mesh for the density of states): 16 s on 16 vCPUs (Intel Xeon)."]}}